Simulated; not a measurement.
{"formula": "Pb2AuNpO8", "space_group": "C2/m", "property": "plasma frequency and Fermi velocity", "method": {"name": "r²SCAN", "program": "The DFT code and BoltzTraP2 26.3.1", "known_error": "In our tests on 28 metals, its plasma frequencies missed the measured ones by 13% in the median and were mostly too high, most of all in the magnets Fe and FeSn, at 1.7 and 2.6 times the measured."}, "notes": ["BoltzTraP2 interpolated the bands from 866 irreducible k-points. The sums over the Fermi surface are at 300 K, without spin–orbit coupling. The plasma frequency is Drude's, unscreened. All electrons are taken to have one mean free path λ, which isn't calculated. Correlations that make electrons heavier are left out.", "In reality an actinide's 5f bands are much changed by spin–orbit coupling and by correlation, which are left out, so these figures are only a rough guide wherever those bands reach the Fermi level.", "These are the figures of the magnetic order that is given, and can change much with that order.", "The remaining notes are on the crystal's structure and ground state.", "A partly filled 5f shell has several states in r²SCAN, and a calculation can end in one that is up to 0.1 eV per atom above the lowest, with another gap and another ranking of the magnetic orders.", "The ground state's moments on neptunium are the spins alone, without the orbital moments that spin–orbit coupling brings. The real moments on neptunium, and their order, may be quite different, or they may vanish.", "r²SCAN puts the filled 5f levels of neptunium too high and the empty ones too low, which can close a gap, and then makes its magnetic order unreliable.", "Without a U, r²SCAN can turn an insulating oxide or halide with moments into a metal.", "r²SCAN can give a metal moments that are too large, or that the real one lacks, and can choose the wrong order."], "caution": "The crystal's structure or ground state is in some doubt; see the notes after the results.", "values": {"plasma_frequency_eV": 2.27, "rms_fermi_velocity_1e5_m_per_s": 4.25, "resistivity_times_mean_free_path_1e-16_ohm_m2": 42.3, "lowest_plasma_frequency_eV": 0.8, "highest_plasma_frequency_eV": 3.11, "resistivity_times_mean_free_path_along_best_axis_1e-16_ohm_m2": 23.0, "resistivity_times_mean_free_path_along_worst_axis_1e-16_ohm_m2": 249, "spin_polarisation_of_current_percent": -4}, "structure": {"cell": {"a": 7.356, "b": 6.939, "c": 6.941, "beta": 97.67}, "sites": [["Pb", "4i", 0.4682, 0, 0.2424], ["Au", "2a", 0, 0, 0], ["Np", "2c", 0, 0, 0.5], ["O", "4g", 0, 0.295, 0], ["O", "4h", 0, 0.3067, 0.5], ["O", "4i", 0.1659, 0, 0.2516], ["O", "4i", 0.2115, 0, 0.6808]], "relaxed_in": "r²SCAN", "starting_structure": "a calculated one from the Alexandria database"}, "ground_state": {"method": "r²SCAN", "program": "dft", "energy_above_hull_meV_per_atom": 85, "magnetic_order": "ferromagnetic", "kind_of_order_is_decided_in_this_method": false}, "notes_on_the_results": {"notes": ["The plasma frequency is 3.11 eV along b, 2.26 at 2° from c and 0.80 at 2° from the normal to the bc plane, with a root mean square of 2.27.", "The resistivity times λ is 23.0 × 10⁻¹⁶ Ω m² along b, 42.8 along c and 249 normal to the bc plane, with a harmonic mean of 42.3.", "The mean plasma frequency is 1.57 eV for the majority spin and 1.63 eV for the minority spin, which add in squares. In these sums the two spins have 0.09 and 0.07 states per eV and atom, with root-mean-square velocities of 3.98 and 4.55 × 10⁵ m/s. With one relaxation time, the current's spin polarisation is 4%, in favour of the minority spin.", "The remaining notes are on the crystal's structure and ground state.", "The magnetic order is undecided, since the lowest states are too close to rank with confidence."]}, "run_times": {"this_property": ["r²SCAN single point with band energies, 6 runs (12 atoms, 576 k-points, spin-polarised): from 81 s to 2.5 min (both of those: bands at 320 k-points) on 16 vCPUs (Intel Xeon), summing to 11 min.", "BoltzTraP2, band interpolation and Boltzmann transport, 3 runs (12 atoms, 2 bands): from 2 s (115 irreducible k-points) to 4 s (866 irreducible k-points) on 4 vCPUs (Intel Xeon), summing to 9 s.", "Together these used 3.0 vCPU-hours."]}}